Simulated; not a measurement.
{"formula": "TlMgMnCl6", "space_group": "P-3", "property": "magnetic ground state among collinear orders", "method": {"name": "r²SCAN+U+rVV10 (U = 1.7 eV on Mn)", "program": "dft", "known_error": "On oxides and halides with a U in our tests, it told rightly whether a magnet has a net moment or is an antiferromagnet in 158 of 184, missed measured ordered moments by 0.3 μB on average, and gave an order to 10 of 11 that really have none. Its competing phases and elements may have used any of our builds. Put on one zero, their energies agreed within 0.13 meV per atom in nine of ten, but about one magnetic run in fifty ended in another state."}, "notes": ["The moments are spins alone, and a site's is that within a sphere whose radius is about 0.4 of its atom's shortest bond.", "The values with spin–orbit coupling rest on a further run, with no atom moved and the spins started along c. All the others leave it out.", "In our tests on five chlorides and bromides, the gap in r²SCAN with a U was up to 1.5 eV too narrow."], "caution": "Some of these results are doubtful; see the notes after them.", "structure": {"cell": {"a": 6.453, "c": 12.683}, "sites": [["Tl", "1a", 0, 0, 0], ["Tl", "1b", 0, 0, 0.5], ["Mg", "2d", "1/3", "2/3", 0.2349], ["Mn", "2d", "1/3", "2/3", 0.7632], ["Cl", "6g", 0.0017, 0.344, 0.1145], ["Cl", "6g", 0.0036, 0.6373, 0.3361]], "relaxed_in": "r²SCAN+U+rVV10 (U = 1.7 eV on Mn)", "starting_structure": "a calculated one from the Alexandria database"}, "values": {"magnetic_order": "antiferromagnetic", "kind_of_order_is_decided_in_this_method": true, "net_moment_μB_per_formula_unit": 0.0, "site_moments_μB": {"Mn": [4.39, -4.39]}, "with_spin_orbit": {"sizes_of_spin_moments_μB": {"Mn": 4.39}}, "without_it_on_the_same_k_points": {"sizes_of_spin_moments_μB": {"Mn": 4.39}}, "list_of_orders_from_another_structure_or_filling": [{"order": "parallel spins", "energy_meV_per_magnetic_atom": 0}, {"order": "spins opposed in 2/3 of the Mn–Mn pairs at 6.46 Å and 2/3 at 7.16 Å", "energy_meV_per_magnetic_atom": 26}, {"order": "spins opposed in none of the Mn–Mn pairs at 6.46 Å and half at 7.16 Å", "energy_meV_per_magnetic_atom": 27}, {"order": "the ground state's order (spins opposed in none of the Mn–Mn pairs at 6.46 Å and all at 7.16 Å)", "energy_meV_per_magnetic_atom": 32}]}, "ground_state": {"method": "r²SCAN+U+rVV10", "program": "dft", "energy_above_hull_meV_per_atom": 47}, "notes_on_the_results": {"notes": ["By their coarse meshes of k-points, the list's energies can be several meV off.", "The runs in the list of orders had another structure, spin state or filling of the orbitals than the ground state, so their energies don't measure the coupling of its spins.", "The crystal's relaxation began in space group P-31c with 18 atoms in the primitive cell, and didn't keep that symmetry.", "Spins are parallel out to 6.45 Å, and opposed in all of the Mn–Mn pairs at 7.07 Å and in all at 7.64 Å. The spins form alternating (001) layers, 6.0 to 6.7 Å apart. With its spins parallel, the net moment is 5.00 μB per formula unit, which counts the spin outside the spheres too.", "This is the lowest state found from 11 collinear starts. The list's distances and energies, per Mn, are from rougher runs with fewer k-points, on the structure to which parallel spins first relaxed. With the two compared states relaxed and with the full k-points, this state lies 5.7 meV per Mn below parallel spins. The list leaves out further states, from +39 up.", "This order ends lower than in the list, after a relaxation that strains the crystal by up to 3.7% and shifts atoms by up to 0.36 Å.", "Parallel spins gain 132 meV per Mn by a distortion that changes the crystal's symmetry, to which an opposed order led, and the comparison allows for that."]}}